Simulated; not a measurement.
{"formula": "Sc4Cu2AgAl", "space_group": "R-3m", "property": "relaxed structure and formation energy", "method": {"name": "r²SCAN", "program": "dft", "known_error": "On alloys and other crystals with few anions or none in our tests, it missed measured formation enthalpies by 0.05 eV per atom and volumes by 1.5% on average. Its competing phases and elements may have used any of our builds. Put on one zero, their energies agreed within 0.13 meV per atom in nine of ten, but about one magnetic run in fifty ended in another state."}, "notes": ["A learned potential took the relaxation's first steps, and DFT finished it. No distortion of lower symmetry was looked for, except any that an order of spins or orbitals brings, so the crystal may be unstable against one.", "The hull is built from a list of measured and predicted phases of these elements, in the same method. Most of those were relaxed by a learned potential and then loosely by DFT, which in a few left the potential's cell as it was.", "In our tests the cohesive energies of 22 transition metals missed by 0.4 eV per atom on average, and a compound carries its elements' errors in proportion.", "The states at the Fermi level are averaged over about 0.1 eV.", "A label such as Sc1 counts that element's sites, in the structure's order.", "The formation energy is relative to hcp Sc (ferromagnetic in r²SCAN, unlike the real metal; the moments lower that metal by about 40 meV per Sc atom), fcc Cu, fcc Ag and fcc Al.", "Our list of phases has no other structure of this formula, so none was compared."], "structure": {"cell": {"a": 4.693, "c": 23.162}, "sites": [["Sc", "6c", 0, 0, 0.124], ["Sc", "6c", 0, 0, 0.375], ["Cu", "6c", 0, 0, 0.2435], ["Ag", "3a", 0, 0, 0], ["Al", "3b", 0, 0, 0.5]], "relaxed_in": "r²SCAN", "before_relaxation": {"source": "a calculated one from the Alexandria database", "space_group": "R-3m", "cell": {"a": 4.721, "c": 23.325}, "sites": [["Sc", "6c", 0, 0, 0.1245], ["Sc", "6c", 0, 0, 0.3754], ["Cu", "6c", 0, 0, 0.2443], ["Ag", "3a", 0, 0, 0], ["Al", "3b", 0, 0, 0.5]]}}, "values": {"formation_energy_eV_per_atom": -0.303, "energy_above_hull_meV_per_atom": 27, "cohesive_energy_eV_per_atom": 4.1, "band_gap_eV": 0.0, "states_at_fermi_level_per_eV_per_atom": 0.68, "unenhanced_sommerfeld_coefficient_mJ_per_K2_per_mol_of_atoms": 1.59, "density_g_per_cm3": 4.98, "volume_Å3_per_atom": 18.41, "magnetic_order": "none", "dimensions_of_bonding": 3, "is_polar": false, "nearest_neighbours_Å": {"Sc–Cu": 2.77, "Sc–Ag": 2.87, "Sc–Al": 2.88}, "neighbours": {"Sc1": "4 Cu (1 at 2.77 and 3 at 2.82 Å), 1 Ag at 2.87 Å, 3 Al at 2.88 Å and 6 Sc (3 at 3.31 and 3 at 3.35 Å)", "Sc2": "3 Ag at 2.88 Å, 1 Al at 2.90 Å, 4 Cu (3 at 2.93 and 1 at 3.04 Å) and 6 Sc (3 at 3.31 and 3 at 3.33 Å)", "Cu": "8 Sc at 2.77 to 3.04 Å, 3 Al at 3.24 Å and 3 Ag at 3.42 Å", "Ag": "8 Sc (2 at 2.87 and 6 at 2.88 Å) and 6 Cu at 3.42 Å", "Al": "8 Sc (6 at 2.88 and 2 at 2.90 Å) and 6 Cu at 3.24 Å"}, "lowest_mixture_of_other_formulas": [{"formula": "ScCu", "space_group": "Pm-3m", "share_of_atoms": 0.375, "formation_energy_eV_per_atom": -0.27, "structure_is_from": "the Materials Project"}, {"formula": "ScAg", "space_group": "Pm-3m", "share_of_atoms": 0.25, "formation_energy_eV_per_atom": -0.266, "structure_is_from": "the Materials Project"}, {"formula": "Sc2Al", "space_group": "P6_3/mmc", "share_of_atoms": 0.188, "formation_energy_eV_per_atom": -0.376, "structure_is_from": "the Materials Project"}, {"formula": "ScCuAl", "space_group": "P-62m", "share_of_atoms": 0.188, "formation_energy_eV_per_atom": -0.493, "structure_is_by_analogy": true}], "energy_above_that_mixture_meV_per_atom": 27}, "notes_on_the_results": {"notes": ["No lower state came from starting with parallel or opposed spins."]}, "run_times": {"relaxation_and_ground_state": ["The learned potential PET-MAD, first guess at the structure, which DFT may not use (8 atoms): 16 s on 4 vCPUs (AMD EPYC).", "r²SCAN single point, 11 runs: from 7 s (8 atoms, 256 k-points, light settings) to 29 s (16 atoms, 128 k-points, spin-polarised, light settings) on 4 vCPUs (AMD EPYC), summing to 3.0 min.", "r²SCAN relaxation (8 atoms, 256 k-points, 5 steps): 15 s on 4 vCPUs (AMD EPYC).", "r²SCAN single point with band energies (8 atoms, 338 k-points, bands at 154 k-points): 9 s on 16 vCPUs (AMD EPYC).", "Together these used 17 vCPU-minutes."]}}